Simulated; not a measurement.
{"material": "amorphous SiO₂/largely crystalline HfO₂ with an oxide layer of 75% P and 25% Ti", "family": "dipole layers between amorphous silica and largely crystalline hafnia", "design": {"dopant": "P", "codopant": "Ti", "share": 25}, "added_cations_1e14_per_cm2": {"P": 5.44, "Ti": 1.81}, "method": "Learned potentials made this structure. NEP89 quenched the two films, and PET-MAD relaxed them, and then, with every mass set to 25 u, melted the middle of the stack at 5000 K, held it at 3200 K for 4.5 ps, cooled it to 1400 K in 9 ps and then to 100 K, and relaxed it. r²SCAN at 500 eV (PAW, Γ point, dipole correction) then relaxed it for up to 12 steps, towards 0.12 eV/Å. Atoms tagged 0 stayed where the potentials put them, and those tagged 2 moved as one body. The undoped stacks' and crystalline oxides' values were calculated beforehand in the DFT code, with the same PAW files. A threshold shift is the vacuum step of a blank, which is the same stack with a layer of HfO₂, less this stack's. Each film's order is measured by the strongest Bragg peak of its outermost 12 cations, which is 1 in a perfect crystal. With only that many atoms, even a glass has a sizeable peak by chance. They are mostly atoms that are held during the melt, so either film can be less ordered nearer the layer. A cell counts only if a chain of bonds to oxygen joins the silica to the hafnia. By our own rule, a bond is within 1.25 times the sum of two covalent radii, or 3.1 Å for Ag, Cd, Hg, Tl, Pb, Bi and Po. This test wasn't applied to the blank's cells, or to those of the check against measurements. In trials with P alone, no chain of bonds joined the silica to the hafnia in 3 of 16 cells. The shift of such a cell is that of two separate faces with the oxide between them, and not of a bonded gate stack.", "check_against_measurements": "This method missed its check: for six elements, differences between mean shifts were 0.32 V off, where 0.25 was allowed and predicting no change gives 0.44. That supports a large change's direction, and not its size. The other quantities are unchecked. No measured shift was compared for P. Measured with Ti alone, in other stacks: about +0.25 V for 1 nm of its oxide (Maeng et al., Applied Physics Letters 96, 082905, 2010).", "limits": "There is no silicon channel, gate metal or fixed charge, and the layer was put at the interface by hand. The potentials have no explicit long-range electrostatics. PET-MAD's energies favour large dipoles more than r²SCAN's do, so it probably exaggerates differences between layers. The slab's free faces can set its gap. The melt's height is fixed by an assumed volume for each oxide, which the added thickness mostly repeats.", "zero_of_the_shifts": "The blank only adds HfO₂ to HfO₂, which should shift nothing, yet its vacuum step lies 0.26 ± 0.05 V from that of the stack with no layer, for an unknown cause. So the zero of these shifts is unsure by about that much, and those from the blank were mostly more negative than the measured ones.", "threshold_shift_of_all_cells_V": {"mean": -0.419, "standard_error": 0.09, "cells": 112, "mean_from_the_stack_with_no_layer": -0.178}, "r2SCAN": {"vacuum_step_hafnia_less_silica_eV": -1.656, "slab_gap_eV": 3.532, "highest_filled_state_shares": {"O": 0.94, "Si": 0.0, "Hf": 0.05, "Ti": 0.0, "P": 0.0}, "lowest_empty_state_shares": {"O": 0.2, "Si": 0.01, "Hf": 0.03, "Ti": 0.76, "P": 0.01}, "threshold_shift_V": 0.74, "largest_force_left_eV_per_angstrom": 0.097, "dopants": {"P": {"effective_coordination_number": 3.87, "oxygen_bond_angstrom": 1.537, "share_of_its_oxygens_on_Si": 0.14, "share_of_its_oxygens_on_Hf": 0.48}, "Ti": {"effective_coordination_number": 3.65, "oxygen_bond_angstrom": 1.814, "share_of_its_oxygens_on_Si": 0.29, "share_of_its_oxygens_on_Hf": 0.29}}, "strongest_Bragg_peak_of_the_outermost": {"Hf": 1.0, "Si": 0.61}, "fewest_bonds_to_cut_to_part_the_films": 5, "Si_O_Si_bridges": 45, "oxygens_on_one_Si": 6, "O_O_bonds": 0}, "structure_from_the_learned_potentials": {"cell_angstrom": [10.5, 10.5, 31.0], "elements": "O O O O O O O O O O Si O O Si O Si O Si Si Si O O Si O Si Si O O O O O O O O O Si Si Si Si O O O O Si Si Si Si O O O O O O Si O Si Si Si O Si Si O O O Si O O O O O O O O O Hf O O Hf O O O O Hf Hf O Hf Hf O O O O O O O Hf Hf Hf O O O Hf O O O O Hf O O O O O Hf Hf O O O O Hf O O O Hf Hf O O Hf Hf O O O Hf O Hf O O Hf Hf O Hf O Hf O O O O O Ti P O O O O O O O Ti O P O O P O O O P P O O O P O", "tags": "111111010110011001101100110001111110100000001100101011010100010101000000212212122222111121121111122112211112221212222211212122112222211111212211111111111111111111111111111", "positions_angstrom": [[2.39, 0.847, 13.846], [10.229, 7.171, 14.077], [9.321, 10.394, 11.295], [1.314, 0.427, 10.413], [10.486, 4.678, 13.179], [10.23, 0.298, 13.62], [4.453, 9.65, 7.243], [9.044, 2.379, 12.628], [8.537, 1.467, 6.795], [9.371, 6.416, 11.588], [3.081, 6.813, 12.163], [7.376, 3.233, 5.482], [0.946, 4.693, 7.484], [3.471, 1.814, 13.079], [5.506, 10.392, 10.949], [6.876, 3.673, 9.405], [5.668, 2.308, 7.007], [6.099, 0.271, 13.971], [1.814, 1.953, 10.698], [7.638, 4.477, 6.523], [7.449, 4.808, 10.406], [6.955, 2.111, 9.955], [7.037, 1.801, 6.267], [3.736, 7.984, 9.302], [1.0, 0.451, 14.591], [10.354, 10.304, 10.026], [4.227, 7.091, 6.896], [0.634, 2.072, 7.075], [2.06, 8.692, 7.377], [8.496, 8.726, 15.841], [1.466, 6.719, 12.152], [3.819, 6.075, 10.902], [0.227, 3.618, 17.136], [1.019, 2.548, 11.979], [6.998, 7.616, 18.071], [10.15, 5.696, 7.507], [0.01, 6.268, 12.77], [1.544, 3.213, 7.813], [5.978, 0.838, 9.654], [6.539, 0.26, 5.89], [0.088, 8.867, 9.209], [5.784, 6.479, 8.872], [7.687, 3.846, 8.021], [4.573, 2.698, 8.133], [5.121, 9.053, 11.853], [4.823, 7.015, 10.035], [0.469, 8.68, 7.627], [9.09, 5.178, 6.382], [5.81, 7.828, 11.04], [5.279, 3.87, 9.047], [5.626, 9.333, 13.362], [10.352, 9.984, 6.851], [3.268, 1.806, 11.454], [9.011, 0.754, 12.673], [9.738, 0.863, 8.982], [10.196, 3.417, 12.202], [5.798, 6.813, 7.265], [8.996, 5.318, 10.444], [4.536, 1.378, 9.089], [9.944, 0.983, 7.381], [3.575, 8.362, 7.713], [7.25, 5.489, 15.305], [6.461, 5.6, 6.436], [0.963, 9.538, 15.38], [6.073, 9.755, 7.106], [4.966, 1.352, 13.499], [9.519, 5.755, 9.001], [6.605, 8.215, 6.954], [3.15, 3.108, 7.472], [6.627, 10.364, 8.522], [1.504, 2.949, 9.401], [10.481, 7.232, 7.11], [4.671, 1.352, 23.701], [6.414, 2.984, 21.27], [1.169, 8.074, 25.09], [1.166, 9.328, 23.507], [4.787, 9.04, 17.267], [6.418, 5.489, 23.99], [0.68, 1.689, 15.615], [1.171, 6.602, 23.703], [6.417, 4.114, 25.46], [8.165, 9.33, 23.508], [9.919, 5.491, 23.99], [4.671, 2.822, 25.092], [2.579, 8.045, 21.392], [0.493, 2.322, 21.358], [6.268, 1.534, 17.36], [8.057, 4.723, 19.328], [8.168, 6.605, 23.7], [1.124, 6.544, 19.337], [1.476, 1.059, 20.2], [1.172, 4.076, 23.51], [4.583, 7.748, 19.47], [5.992, 0.138, 21.799], [4.7, 4.089, 21.424], [1.249, 6.446, 21.347], [1.234, 9.667, 21.189], [2.921, 1.674, 25.518], [2.918, 4.115, 25.469], [7.563, 0.472, 13.301], [8.365, 8.554, 21.503], [9.914, 1.676, 25.518], [2.921, 6.926, 25.518], [6.345, 5.434, 21.824], [8.23, 10.084, 20.382], [8.155, 4.556, 21.319], [5.695, 5.105, 17.248], [6.418, 9.366, 25.466], [8.169, 1.357, 23.692], [4.669, 6.604, 23.699], [3.02, 0.018, 21.924], [9.916, 0.24, 23.991], [7.074, 1.228, 20.407], [6.418, 6.923, 25.517], [9.919, 6.925, 25.516], [4.675, 9.329, 23.505], [4.666, 4.077, 23.509], [2.918, 0.24, 23.99], [10.39, 8.076, 21.564], [10.027, 5.28, 21.914], [1.168, 1.352, 23.707], [4.522, 9.158, 21.406], [4.67, 8.073, 25.09], [10.24, 0.397, 21.937], [2.919, 9.367, 25.459], [8.169, 2.824, 25.086], [3.302, 1.52, 19.242], [7.299, 10.315, 17.826], [8.169, 4.082, 23.504], [6.423, 1.673, 25.515], [8.168, 8.074, 25.091], [9.917, 4.117, 25.462], [6.421, 0.237, 23.99], [3.434, 2.789, 20.687], [8.965, 2.564, 20.865], [9.405, 3.318, 18.738], [6.517, 6.658, 19.698], [6.275, 8.09, 21.224], [1.169, 2.825, 25.095], [8.266, 6.755, 20.635], [2.92, 5.487, 23.995], [9.914, 9.367, 25.463], [2.919, 5.353, 21.868], [7.635, 2.215, 18.572], [6.605, 3.1, 16.048], [4.828, 4.567, 15.078], [6.901, 8.976, 16.86], [4.372, 4.533, 13.553], [4.612, 2.968, 17.995], [2.161, 1.898, 17.593], [9.831, 3.98, 10.749], [5.057, 4.98, 19.532], [10.183, 1.449, 17.973], [3.289, 3.38, 13.6], [0.786, 9.034, 19.185], [10.162, 8.229, 15.557], [3.601, 8.379, 12.155], [4.476, 4.52, 18.112], [3.556, 5.883, 13.459], [3.456, 9.836, 19.351], [0.72, 2.156, 17.101], [2.621, 7.98, 17.85], [6.18, 0.224, 15.598], [3.158, 5.063, 17.823], [6.245, 4.577, 15.823], [1.13, 7.773, 18.433], [0.289, 7.494, 17.196], [5.363, 0.993, 19.182], [0.498, 3.611, 19.911], [3.921, 8.657, 18.429], [5.45, 4.329, 12.597]]}, "structure_after_r2SCAN": {"cell_angstrom": [10.5, 10.5, 31.0], "elements": "O O O O O O O O O O Si O O Si O Si O Si Si Si O O Si O Si Si O O O O O O O O O Si Si Si Si O O O O Si Si Si Si O O O O O O Si O Si Si Si O Si Si O O O Si O O O O O O O O O Hf O O Hf O O O O Hf Hf O Hf Hf O O O O O O O Hf Hf Hf O O O Hf O O O O Hf O O O O O Hf Hf O O O O Hf O O O Hf Hf O O Hf Hf O O O Hf O Hf O O Hf Hf O Hf O Hf O O O O O Ti P O O O O O O O Ti O P O O P O O O P P O O O P O", "tags": "111111010110011001101100110001111110100000001100101011010100010101000000212212122222111121121111122112211112221212222211212122112222211111212211111111111111111111111111111", "positions_angstrom": [[2.633, 0.8, 13.67], [10.38, 7.182, 14.025], [9.439, 10.378, 11.29], [1.393, 0.438, 10.358], [10.568, 4.663, 13.173], [10.422, 0.275, 13.576], [4.453, 9.65, 7.243], [9.144, 2.348, 12.67], [8.537, 1.467, 6.795], [9.422, 6.392, 11.588], [3.136, 6.798, 12.145], [7.376, 3.233, 5.482], [0.946, 4.693, 7.484], [3.667, 1.852, 12.969], [5.51, 10.389, 10.943], [6.876, 3.673, 9.405], [5.668, 2.308, 7.007], [6.244, 0.292, 13.878], [1.88, 1.966, 10.674], [7.638, 4.477, 6.523], [7.474, 4.799, 10.401], [6.956, 2.11, 9.951], [7.037, 1.801, 6.267], [3.736, 7.984, 9.302], [1.261, 0.444, 14.449], [10.421, 10.316, 9.998], [4.227, 7.091, 6.896], [0.634, 2.072, 7.075], [2.06, 8.692, 7.377], [8.803, 8.894, 15.657], [1.534, 6.67, 12.103], [3.847, 6.065, 10.877], [0.654, 3.668, 16.936], [1.089, 2.533, 11.967], [7.413, 7.688, 17.874], [10.15, 5.696, 7.507], [0.086, 6.239, 12.736], [1.544, 3.213, 7.813], [5.978, 0.838, 9.654], [6.539, 0.26, 5.89], [0.088, 8.867, 9.209], [5.784, 6.479, 8.872], [7.687, 3.846, 8.021], [4.573, 2.698, 8.133], [5.15, 9.051, 11.85], [4.836, 7.025, 10.027], [0.469, 8.68, 7.627], [9.09, 5.178, 6.382], [5.833, 7.83, 11.032], [5.279, 3.87, 9.047], [5.679, 9.357, 13.347], [10.352, 9.984, 6.851], [3.369, 1.902, 11.366], [9.168, 0.724, 12.664], [9.738, 0.863, 8.982], [10.265, 3.402, 12.204], [5.798, 6.813, 7.265], [9.02, 5.298, 10.446], [4.536, 1.378, 9.089], [9.944, 0.983, 7.381], [3.575, 8.362, 7.713], [7.54, 5.53, 14.955], [6.461, 5.6, 6.436], [1.288, 9.547, 15.257], [6.073, 9.755, 7.106], [5.178, 1.42, 13.368], [9.519, 5.755, 9.001], [6.605, 8.215, 6.954], [3.15, 3.108, 7.472], [6.627, 10.364, 8.522], [1.504, 2.949, 9.401], [10.481, 7.232, 7.11], [5.116, 1.427, 23.473], [6.861, 3.062, 21.054], [1.614, 8.148, 24.863], [1.611, 9.402, 23.28], [5.165, 9.024, 17.04], [6.863, 5.563, 23.763], [1.018, 1.722, 15.438], [1.616, 6.676, 23.475], [6.862, 4.188, 25.233], [8.61, 9.404, 23.28], [10.363, 5.565, 23.763], [5.116, 2.896, 24.865], [3.008, 8.127, 21.185], [0.945, 2.399, 21.147], [6.633, 1.646, 17.17], [8.489, 4.783, 19.112], [8.613, 6.679, 23.473], [1.545, 6.619, 19.143], [1.908, 1.13, 19.988], [1.617, 4.15, 23.283], [4.962, 7.776, 19.251], [6.442, 0.219, 21.578], [5.136, 4.155, 21.2], [1.687, 6.511, 21.14], [1.661, 9.739, 20.978], [3.365, 1.749, 25.29], [3.363, 4.19, 25.241], [7.72, 0.369, 13.235], [8.798, 8.623, 21.278], [10.359, 1.75, 25.29], [3.365, 7.0, 25.291], [6.772, 5.514, 21.596], [8.681, 10.158, 20.17], [8.588, 4.633, 21.1], [6.122, 5.162, 17.018], [6.863, 9.44, 25.238], [8.614, 1.432, 23.464], [5.114, 6.678, 23.471], [3.468, 0.107, 21.689], [10.361, 0.314, 23.764], [7.518, 1.299, 20.182], [6.862, 6.997, 25.29], [10.363, 7.0, 25.289], [5.12, 9.403, 23.278], [5.111, 4.151, 23.282], [3.363, 0.314, 23.763], [10.821, 8.15, 21.359], [10.461, 5.36, 21.696], [1.613, 1.426, 23.48], [4.952, 9.234, 21.184], [5.115, 8.148, 24.863], [10.68, 0.489, 21.723], [3.364, 9.441, 25.232], [8.614, 2.898, 24.859], [3.705, 1.589, 19.034], [7.622, 10.398, 17.678], [8.614, 4.156, 23.277], [6.868, 1.747, 25.288], [8.613, 8.148, 24.864], [10.362, 4.191, 25.234], [6.866, 0.311, 23.762], [3.857, 2.871, 20.469], [9.407, 2.635, 20.622], [9.833, 3.387, 18.541], [6.935, 6.724, 19.49], [6.701, 8.175, 20.991], [1.614, 2.9, 24.867], [8.689, 6.826, 20.408], [3.364, 5.562, 23.768], [10.358, 9.441, 25.235], [3.372, 5.43, 21.65], [8.044, 2.304, 18.338], [6.949, 3.154, 15.784], [5.105, 4.608, 14.924], [7.228, 9.062, 16.707], [4.515, 4.554, 13.45], [4.991, 3.055, 17.776], [2.569, 1.936, 17.366], [9.852, 3.958, 10.761], [5.487, 5.038, 19.303], [10.597, 1.505, 17.805], [3.46, 3.383, 13.579], [1.197, 9.114, 18.988], [10.438, 8.298, 15.439], [3.641, 8.368, 12.162], [4.889, 4.61, 17.885], [3.663, 5.88, 13.427], [3.87, 9.891, 19.107], [1.12, 2.201, 16.908], [2.982, 8.042, 17.618], [6.387, 0.317, 15.496], [3.588, 5.186, 17.598], [6.576, 4.624, 15.558], [1.51, 7.844, 18.238], [0.594, 7.56, 17.057], [5.76, 1.094, 19.0], [0.952, 3.696, 19.717], [4.299, 8.683, 18.211], [5.517, 4.358, 12.414]]}, "notes_on_the_results": {"note": "This is one small cell. Its step scatters from cell to cell by 0.6 to 1.2 V, depending on the layer, so only the mean of many is a prediction. A state's shares are as the DFT code divides it among the atoms, and another division would give other shares. In 32 of the 112 cells in the mean, cutting 3 bonds or fewer would part the two films. The other 80 have a mean shift of −0.44 ± 0.11 V."}, "run_times": ["melt and quench of 2 cells with the learned potential PET-MAD, 64 runs (171 atoms): 2,286 to 6,537 s each on 4 vCPUs (AMD EPYC, Intel Xeon).", "r²SCAN relaxation, 127 runs (171 atoms): 95 to 1,172 s each on 16 vCPUs (AMD EPYC, Intel Xeon).", "HSE06 single point, 3 runs (171 atoms): 509 to 821 s each on 16 vCPUs (AMD EPYC, Intel Xeon)."]}